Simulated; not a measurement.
{"formula": "Ba3In2O5Cl2", "space_group": "I4/mmm", "property": "orbital make-up of the electronic states", "method": {"name": "r²SCAN, with Löwdin's projections of the states", "program": "our DFT code", "known_error": "In our tests on 61 crystals, our DFT code and VASP agreed within 0.05 eV on a centre and 1 point on a share nine times in ten, but another choice of orbitals often changes a share by 10 to 60% of itself, and typically moves a centre by 0.1 eV, or by 0.3 for an early metal's d and 0.7 for a metal's p."}, "notes": ["Our DFT code projects the states on free atoms' orbitals, made orthogonal by Löwdin's method, and our own script averages over energy, so counts and shares are approximate.", "A shell's centre is the mean energy of the middle 80% of its filled states, over all its element's atoms, and its marks are the means around their 10% and 90% points. Its count includes its share of the bonds, so a formally empty shell has one too.", "What a shell has below the lowest energy that is counted, as in the 2s bands of N, O and F, is left out, so its count can be short.", "Energies are from the valence-band top, and states are counted down to −12 eV, or −17 for Ba 5p and In 5s. A shell may have gaps between its marks, so its centre is a mean and needn't be a level. Weight in a distant band can pull a mark far out, and the centre too.", "The shares of the highest filled and the lowest empty state are means over any states that are degenerate with them. Those within 0.3 eV can differ, since a flatter band nearby can outweigh that state.", "The rest of the states lies in shells that aren't named, such as most elements' outer s, or in no orbital, as between the atoms. At the lowest empty state it is so large that the named shells are a poor description. Most metals' empty p shells aren't projected on, so their neighbours' counts and shares take in part of that weight.", "The empty d shell of Ba is projected on for the shares, and not for the counts.", "The d shell of Ba is wide enough to take in part of the neighbours' states, so its weight in the filled states can be too high.", "These states are calculated without spin–orbit coupling, which would split Ba 5p and In 5p.", "The remaining notes are on the crystal's structure and ground state.", "The gap of an oxide of Zn, Cd, In or tetravalent Sn in r²SCAN is often half the real one."], "structure": {"cell": {"a": 4.254, "c": 25.125}, "sites": [["Ba", "2a", 0, 0, 0], ["Ba", "4e", 0, 0, 0.1605], ["In", "4e", 0, 0, 0.4177], ["O", "2b", 0, 0, 0.5], ["O", "8g", 0, 0.5, 0.0933], ["Cl", "4e", 0, 0, 0.2952]], "relaxed_in": "r²SCAN", "starting_structure": "a measured one from the Crystallography Open Database"}, "values": {"filled_shells": {"Ba 5p": {"electrons_per_atom": 5.9, "centre_eV": -11.18, "lower_mark_eV": -11.6, "upper_mark_eV": -10.5}, "In 5s": {"electrons_per_atom": 0.6, "centre_eV": -5.12, "lower_mark_eV": -6.7, "upper_mark_eV": -3.3}, "In 5p": {"electrons_per_atom": 0.8, "centre_eV": -3.03, "lower_mark_eV": -5.8, "upper_mark_eV": -1.5}, "O 2p": {"electrons_per_atom": 5.2, "centre_eV": -1.61, "lower_mark_eV": -4.0, "upper_mark_eV": -0.7}, "Cl 3p": {"electrons_per_atom": 5.7, "centre_eV": -2.92, "lower_mark_eV": -3.7, "upper_mark_eV": -2.2}}, "shares_within_0.3_eV_of_the_valence_band_top_percent": {"O 2p": 92, "In 5p": 1, "the rest": 7}, "shares_within_0.3_eV_of_the_conduction_band_bottom_percent": {"In 5s": 51, "Cl 3p": 6, "O 2p": 4, "In 5p": 3, "Ba 5d": 2, "the rest": 35}, "shares_of_the_highest_filled_state_percent": {"O 2p": 93, "the rest": 7}, "shares_of_the_lowest_empty_state_percent": {"In 5s": 52, "Cl 3p": 4, "In 5p": 2, "O 2p": 1, "the rest": 41}}, "ground_state": {"method": "r²SCAN", "program": "our DFT code", "energy_above_hull_meV_per_atom": 0, "magnetic_order": "none"}, "notes_on_the_results": {"notes": ["The highest energy at which Ba 5p holds most of the states is −10.68 eV, and the next band begins 4.10 eV above that."]}, "run_times": {"this_property": ["Our DFT code, r²SCAN single point with density of states, 2 runs (12 atoms, 6×6×6 k-mesh, 13×13×13 k-mesh for the density of states): 21 to 22 s each on 16 vCPUs (AMD EPYC).", "Of these, the runs added for the analysis of the shells (methods run: r²SCAN) used 5.9 vCPU-minutes.", "Of these, the runs added for the analysis of the band edges (methods run: r²SCAN) used 5.6 vCPU-minutes.", "A calculation may also rest on runs that weren't added for it."]}}